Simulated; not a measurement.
{"series": "The residual resistivity of WSi2 (C11b) with C on sites of Si", "what_changes": "their number", "about": "These values are gathered from the members' own records, and the series may have further members that aren't given here. A pair of members is compared in the methods that have both. The methods disagree on it if two put it in opposite orders, each by more than any stated margin, and it's otherwise too close to tell if one is within that margin. Signs are counted likewise. A percentage is null where the mean size is within the margin. Agreement between methods doesn't show that they're right.", "quantities": [{"quantity": "the residual resistivity, in µΩ·cm", "methods_and_checks": ["The Kubo–Greenwood formula on plane-wave DFT in VASP, with our own extrapolation from an added scattering rate η to none, in three random supercells of about 200 sites, with their atoms at rest after relaxations by a learned potential and then PBEsol. The cells' scatter leaves a value unsure by several per cent or more, in all the methods alike, so close members' order is unsure. We didn't calculate whether a crystal would hold so much disorder. We compared about 680 of our results with about 3 defects for each 100 sites, in PBEsol, with the dilute limit by another method and program, which they needn't match exactly. In hosts with ample carriers, about 530 defects with no spin gave a median of 0.99 times that limit, with four fifths between 0.78 and 1.22 times, and all between 0.3 and 2.5. Another 70 weak scatterers, whose limit is under 5 µΩ·cm, gave 0.8 to 2.3 times, and 34 that were run with spin 0.2 to 1.9. In semimetals and other hosts with few carriers, 46 gave 0.1 to 3.3 times. That leaves out the cases that we call unresolved and ten whose guests lay in another place, and no larger amount was compared. The functionals share these errors, so their spread is no bound on them. This method narrowly passed its lab check on crystals. r²SCAN (or PBEsol, for three with moments) was off by a factor of 1.32 on average, where our limit for passing is 1.35, against the measured residual resistivities of 21 crystals with 2 to 26% of vacancies or solutes. It gave 0.6 to 1.3 times the measured value, but 3.5 times for one nitride whose perfect crystal is unstable. It put in the right order all ten pairs that differ only in amount, and whose measured values differ by over 20%. None had interstitials or exchanged atoms, and none was of NiAl, TiN, Ru, Mo, Rh or Ir."], "members": [{"member": "3.2 for each 100 of all its sites, which is 5% of its Si sites", "note": "In r²SCAN, PBEsol and LDA the cells differ so much that the value is over 15% unsure. In r²SCAN, PBEsol and LDA a higher range of η moves the value by over 20%. In r²SCAN, PBEsol and LDA the cells have so few levels near the Fermi level that the extrapolation is doubtful. The perfect crystal has few or slow carriers, which so few k-points sample poorly, so with few or weak defects the value may be off severalfold. In the relaxation up to 5 of a cell's atoms on sites moved by over 0.6 Å, so many of its defects may have changed their form, and the name says only how they began.", "r²SCAN": 24.2, "PBEsol": 29.8, "LDA": 29.9}, {"member": "5.8 for each 100 of all its sites, which is 9% of its Si sites", "note": "In r²SCAN, PBEsol and LDA the cells differ so much that the value is over 15% unsure. In r²SCAN, PBEsol and LDA a higher range of η moves the value by over 20%. In r²SCAN the cells have so few levels near the Fermi level that the extrapolation is doubtful. The perfect crystal has few or slow carriers, which so few k-points sample poorly, so with few or weak defects the value may be off severalfold. In the relaxation up to 10 of a cell's atoms on sites moved by over 0.6 Å, so many of its defects may have changed their form, and the name says only how they began. Up to 2 of a cell's light atoms ended within 1.6 Å of another, and so are bonded to each other.", "r²SCAN": 75.9, "PBEsol": 77.8, "LDA": 77.0}, {"member": "12.2 for each 100 of all its sites, which is 18% of its Si sites", "note": "The perfect crystal has few or slow carriers, which so few k-points sample poorly, so with few or weak defects the value may be off severalfold. In the relaxation up to 14% of a cell's atoms on sites moved by over 0.6 Å, so the lattice has partly rebuilt itself, and the name says only how it began. A cell changed its shape by 4%, which a film's surroundings might not allow. Up to 6 of a cell's light atoms ended within 1.6 Å of another, and so are bonded to each other.", "r²SCAN": 179.0, "PBEsol": 165.0, "LDA": 164.0}], "agreement": {"margin": 2.0, "all methods": {"on_each_member's_sign": {"agree": 3, "disagree": 0}, "on_each_pair's_order": {"agree": 3, "disagree": 0}}, "PBEsol against r²SCAN": {"on_each_member's_sign": {"agree": 3, "disagree": 0}, "on_each_pair's_order": {"agree": 3, "disagree": 0}, "mean_difference": -2.17, "mean_absolute_difference_as_percent_of_the_mean_size": 7.7, "mean_absolute_difference_in_changes_between_members_as_percent_of_their_mean_size": 12.7}, "LDA against r²SCAN": {"on_each_member's_sign": {"agree": 3, "disagree": 0}, "on_each_pair's_order": {"agree": 3, "disagree": 0}, "mean_difference": -2.73, "mean_absolute_difference_as_percent_of_the_mean_size": 7.8, "mean_absolute_difference_in_changes_between_members_as_percent_of_their_mean_size": 13.4}}}]}